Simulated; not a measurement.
{"formula": "Ga8BiAs7", "space_group": "F-43m", "property": "elastic stiffness", "method": {"name": "r²SCAN, from the stresses under strains of about 1% with the atoms relaxed, at 0 K", "program": "dft", "known_error": "In our tests of r²SCAN on semiconductors and insulators without moments, the bulk modulus was typically 6% from the measured one (167 crystals), and the shear modulus 4%, mostly too high (57)."}, "notes": ["The constants are the independent ones, in Voigt's notation.", "The first three moduli are a polycrystal's, as Hill's means of Reuss's and Voigt's bounds, and they give the sound speeds and the Debye temperature. The hydrostatic bulk modulus is a single crystal's, in the limit of zero pressure. The minimum conductivity is Cahill's estimate of what vibrations alone would carry in the same solid fully disordered, at high temperature, and isn't the crystal's.", "An elastically stable crystal can still have unstable vibrations.", "The values leave out spin–orbit coupling.", "The remaining notes are on the crystal's structure and ground state.", "Without spin–orbit coupling, the gap in r²SCAN of a compound of Pb, Bi or Po can be far wider than the real one, as it is in PbTe and Bi₂Te₃.", "With spin–orbit coupling a gap in r²SCAN is usually too narrow, so it needn't be nearer the real one than the gap without."], "structure": {"cell": {"a": 11.507}, "sites": [["Ga", "16e", 0.1312, 0.1312, 0.1312], ["Ga", "16e", 0.6246, 0.6246, 0.6246], ["Bi", "4a", 0, 0, 0], ["As", "4b", 0.5, 0.5, 0.5], ["As", "24g", 0.0001, 0.25, 0.25]], "relaxed_in": "r²SCAN", "starting_structure": "an ordered model of a disordered alloy, made by putting other elements into a structure from the Materials Project or the Crystallography Open Database and relaxing it with the learned potential PET-OMat"}, "values": {"bulk_modulus_GPa": 66.7, "shear_modulus_GPa": 43.3, "young_modulus_GPa": 107, "poisson_ratio": 0.23, "elastically_stable": true, "elastic_constants_GPa": {"C11": 107, "C12": 46.3, "C44": 54.6}, "density_g_per_cm3": 5.63, "hydrostatic_bulk_modulus_GPa": 66.7, "bulk_modulus_bounds_GPa": [66.7, 66.7], "shear_modulus_bounds_GPa": [41.5, 45.0], "universal_anisotropy_index": 0.42, "bulk_over_shear_modulus": 1.54, "young_moduli_along_x_y_z_GPa": [79.5, 79.5, 79.5], "linear_compressibilities_along_x_y_z_per_TPa": [5.0, 5.0, 5.0], "longitudinal_sound_speed_km_per_s": 4.7, "transverse_sound_speed_km_per_s": 2.77, "mean_sound_speed_km_per_s": 3.07, "debye_temperature_K": 318, "minimum_lattice_thermal_conductivity_W_per_m_K": 0.69}, "ground_state": {"method": "r²SCAN", "program": "dft", "energy_above_hull_meV_per_atom": 37, "magnetic_order": "none"}, "run_times": {"this_property": ["r²SCAN relaxation in a fixed cell for the elastic constants, 2 runs (16 atoms, 9×9×9 k-mesh): 3.5 min (4 steps) and 3.5 min (5 steps) on 16 vCPUs (AMD EPYC)."]}}